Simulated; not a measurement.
{"formula": "CaY2SnO6", "space_group": "R-3", "property": "Bader charges", "method": {"name": "r²SCAN, with Bader's analysis of the density", "program": "our DFT code", "known_error": "In our tests on over 100 crystals, our DFT code's and VASP's mean charges of an element differed by 0.01 e in the median, and by about 0.3 e at most, in perchlorates, where our DFT code's match a calculation with all the electrons."}, "notes": ["A Bader charge is not an oxidation state: in a salt it's usually smaller, and in an alloy it also counts how the atoms share the space.", "Our own script averages the atoms' charges, and gives any maximum of the density on a bond between two like atoms of a non-metal or metalloid to those atoms.", "The values leave out spin–orbit coupling.", "The remaining notes are on the crystal's structure and ground state.", "The gap in r²SCAN is typically 20 to 30% too narrow, by our tests."], "values": {"mean_charges_e": {"Ca": 1.57, "Y": 2.21, "Sn": 2.54, "O": -1.42}, "mean_basin_volumes_Å3": {"Ca": 11.6, "Y": 13.6, "Sn": 9.9, "O": 15.3}}, "structure": {"cell": {"a": 5.802, "c": 14.476}, "sites": [["Ca", "3a", 0, 0, 0], ["Y", "6c", 0, 0, 0.286], ["Sn", "3b", 0, 0, 0.5], ["O", "18f", 0.0155, 0.2871, 0.5892]], "relaxed_in": "r²SCAN", "starting_structure": "a calculated one from the Alexandria database"}, "ground_state": {"method": "r²SCAN", "program": "our DFT code", "energy_above_hull_meV_per_atom": 99, "magnetic_order": "none"}, "run_times": {"this_property": ["Our DFT code, r²SCAN single point with Bader charges (10 atoms, 320 k-points): 15 s on 4 vCPUs (AMD EPYC)."]}}